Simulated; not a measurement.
{"material": "amorphous Ga₁O₀.₉₁N₀.₃₉ on 4H-SiC", "family": "amorphous insulators on GaN and silicon carbide", "design": {"channel": "4H-SiC", "host": "Ga", "guest": null, "share": 0.4, "nitrogen": 0.3}, "what": "one periodic stack of amorphous Ga₁O₀.₉₁N₀.₃₉ and 4H-SiC(0001), with two interfaces", "formula": "Ga54C120H24N24O57Si120", "method": "Quenched from the melt with the learned potential PET-MAD, and partly relaxed in r²SCAN with the channel's inner planes held. The barriers use this stack's line-up, HSE06 edges for the channel, and dielectric-dependent PBE0 edges for the vibrating glass. The channel is two mirrored halves, whose backs are capped with hydrogen and face each other across a gap.", "check_against_measurements": {"summary": "Barriers for holes were compared with 18 photoemission values from three groups, mostly of simple oxides on GaN. A change of insulator within one group's values was 0.63 eV off, against 1.03 eV for predicting no change, but among the metal oxides alone it was hardly better than predicting no change. Barriers for electrons failed the same check (1.6 eV off, no better than no change), and oxynitrides, the interface's own dipole and the other properties are unchecked.", "properties": {"barrier for holes": {"bar": "missed, with an error in a change of 0.63 eV, where 0.5 was allowed and predicting no change gives 1.03", "least_change_taken_as_resolved": "0.65 eV"}}, "failed": {"barrier for electrons": "an error in a change of 1.63 eV, against a bar of 0.50 and 1.60 for predicting no change"}}, "known_limit": "Against 12 measured cases on GaN and SiC, ten of this method's conduction edges were within about 0.8 eV, as often high as low. MgO's was about 3 eV too low, and that of an oxide of Al and Ti 1.5 eV too high. So a change in the barrier for electrons between insulators was no better than predicting none.", "caveats": ["By our own rule, a cell is partly crystallised if its cations' strongest Bragg peak is over half a perfect crystal's. Glassy ones have 0.15 to 0.4 of it, and some lie between.", "The hybrid's gaps of these glasses can miss those of real films by about 2 eV either way. Silica's is 9.9 eV against a measured 8.9 (Afanas'ev and Stesmans, 2000), and MgO's barriers on GaN are 2.3 eV for holes and 0.1 for electrons, against a measured 1.2 and 2.8 (Supardan and colleagues, 2019)."], "quench_ps": 13.8, "partly_crystallised": false, "strongest_bragg_peak_of_the_cations": 0.379, "barriers_ev": {"electrons": -1.189, "holes": 1.383}, "r2scan_gap_at_one_k_point_ev": 1.168, "largest_force_left_ev_angstrom": 0.082, "structure_from_learned_potential": {"lattice_angstrom": [[9.228, 5.328, 0.0], [-9.228, 5.328, 0.0], [0.0, 0.0, 46.897]], "sites_fractional": [["Si", 0.9958, 0.5016, 0.5849], ["Si", 0.1683, 0.8373, 0.5858], ["Si", 0.0011, 0.0086, 0.5855], ["Si", 0.1651, 0.3386, 0.5847], ["Si", 0.3319, 0.6705, 0.5829], ["Si", 0.3255, 0.1649, 0.5819], ["Si", 0.499, 0.5042, 0.584], ["Si", 0.6666, 0.8375, 0.585], ["Si", 0.4991, 0.003, 0.5841], ["Si", 0.6623, 0.336, 0.5834], ["Si", 0.8343, 0.6721, 0.5832], ["Si", 0.8303, 0.1707, 0.5863], ["C", 0.1636, 0.6682, 0.5712], ["C", 0.3324, 0.0008, 0.5705], ["C", 0.1634, 0.1707, 0.5699], ["C", 0.3337, 0.504, 0.5708], ["C", 0.5004, 0.8366, 0.5707], ["C", 0.4959, 0.3354, 0.5708], ["C", 0.6659, 0.67, 0.5711], ["C", 0.8323, 0.004, 0.572], ["C", 0.6651, 0.17, 0.5713], ["C", 0.8304, 0.5025, 0.5707], ["C", 0.002, 0.8396, 0.5718], ["C", 0.9965, 0.3356, 0.5714], ["Si", 0.1657, 0.6667, 0.5309], ["Si", 0.3329, 0.9994, 0.5305], ["Si", 0.1654, 0.1671, 0.5304], ["Si", 0.3332, 0.5004, 0.5306], ["Si", 0.5004, 0.834, 0.5306], ["Si", 0.4994, 0.3339, 0.5304], ["Si", 0.6664, 0.6673, 0.5307], ["Si", 0.8334, 0.001, 0.5313], ["Si", 0.6668, 0.1672, 0.5309], ["Si", 0.833, 0.5002, 0.5306], ["Si", 0.0009, 0.8349, 0.5312], ["Si", 0.9991, 0.3335, 0.5312], ["C", 0.1667, 0.5, 0.5174], ["C", 0.3333, 0.8333, 0.5174], ["C", 0.1667, 1.0, 0.5174], ["C", 0.3333, 0.3333, 0.5174], ["C", 0.5, 0.6667, 0.5174], ["C", 0.5, 0.1667, 0.5174], ["C", 0.6667, 0.5, 0.5174], ["C", 0.8333, 0.8333, 0.5174], ["C", 0.6667, 1.0, 0.5174], ["C", 0.8333, 0.3333, 0.5174], ["C", 0.0, 0.6667, 0.5174], ["C", 0.0, 0.1667, 0.5174], ["Si", 0.1667, 0.5, 0.477], ["Si", 0.3333, 0.8333, 0.477], ["Si", 0.1667, 1.0, 0.477], ["Si", 0.3333, 0.3333, 0.477], ["Si", 0.5, 0.6667, 0.477], ["Si", 0.5, 0.1667, 0.477], ["Si", 0.6667, 0.5, 0.477], ["Si", 0.8333, 0.8333, 0.477], ["Si", 0.6667, 1.0, 0.477], ["Si", 0.8333, 0.3333, 0.477], ["Si", 0.0, 0.6667, 0.477], ["Si", 0.0, 0.1667, 0.477], ["C", 0.1667, 0.6667, 0.4635], ["C", 0.3333, 0.0, 0.4635], ["C", 0.1667, 0.1667, 0.4635], ["C", 0.3333, 0.5, 0.4635], ["C", 0.5, 0.8333, 0.4635], ["C", 0.5, 0.3333, 0.4635], ["C", 0.6667, 0.6667, 0.4635], ["C", 0.8333, 0.0, 0.4635], ["C", 0.6667, 0.1667, 0.4635], ["C", 0.8333, 0.5, 0.4635], ["C", 0.0, 0.8333, 0.4635], ["C", 0.0, 0.3333, 0.4635], ["Si", 0.1667, 0.6667, 0.4233], ["Si", 0.3333, 0.0, 0.4233], ["Si", 0.1667, 0.1667, 0.4233], ["Si", 0.3333, 0.5, 0.4233], ["Si", 0.5, 0.8333, 0.4233], ["Si", 0.5, 0.3333, 0.4233], ["Si", 0.6667, 0.6667, 0.4233], ["Si", 0.8333, 0.0, 0.4233], ["Si", 0.6667, 0.1667, 0.4233], ["Si", 0.8333, 0.5, 0.4233], ["Si", 0.0, 0.8333, 0.4233], ["Si", 0.0, 0.3333, 0.4233], ["C", 1.0, 0.5, 0.41], ["C", 0.1667, 0.8333, 0.41], ["C", 0.0, 0.0, 0.41], ["C", 0.1667, 0.3333, 0.41], ["C", 0.3333, 0.6667, 0.41], ["C", 0.3333, 0.1667, 0.41], ["C", 0.5, 0.5, 0.41], ["C", 0.6667, 0.8333, 0.41], ["C", 0.5, 1.0, 0.41], ["C", 0.6667, 0.3333, 0.41], ["C", 0.8333, 0.6667, 0.41], ["C", 0.8333, 0.1667, 0.41], ["Si", 1.0, 0.5, 0.3696], ["Si", 0.1667, 0.8333, 0.3696], ["Si", 0.0, 0.0, 0.3696], ["Si", 0.1667, 0.3333, 0.3696], ["Si", 0.3333, 0.6667, 0.3696], ["Si", 0.3333, 0.1667, 0.3696], ["Si", 0.5, 0.5, 0.3696], ["Si", 0.6667, 0.8333, 0.3696], ["Si", 0.5, 1.0, 0.3696], ["Si", 0.6667, 0.3333, 0.3696], ["Si", 0.8333, 0.6667, 0.3696], ["Si", 0.8333, 0.1667, 0.3696], ["C", 0.1667, 0.6667, 0.3561], ["C", 0.3333, 0.0, 0.3561], ["C", 0.1667, 0.1667, 0.3561], ["C", 0.3333, 0.5, 0.3561], ["C", 0.5, 0.8333, 0.3561], ["C", 0.5, 0.3333, 0.3561], ["C", 0.6667, 0.6667, 0.3561], ["C", 0.8333, 0.0, 0.3561], ["C", 0.6667, 0.1667, 0.3561], ["C", 0.8333, 0.5, 0.3561], ["C", 0.0, 0.8333, 0.3561], ["C", 0.0, 0.3333, 0.3561], ["H", 0.1667, 0.6667, 0.3333], ["H", 0.3333, 0.0, 0.3333], ["H", 0.1667, 0.1667, 0.3333], ["H", 0.3333, 0.5, 0.3333], ["H", 0.5, 0.8333, 0.3333], ["H", 0.5, 0.3333, 0.3333], ["H", 0.6667, 0.6667, 0.3333], ["H", 0.8333, 0.0, 0.3333], ["H", 0.6667, 0.1667, 0.3333], ["H", 0.8333, 0.5, 0.3333], ["H", 0.0, 0.8333, 0.3333], ["H", 0.0, 0.3333, 0.3333], ["Si", 0.9983, 0.4995, 0.0006], ["Si", 0.1728, 0.8351, 0.9999], ["Si", 0.0, 0.0029, 0.9991], ["Si", 0.1674, 0.3343, 0.0002], ["Si", 0.3307, 0.6641, 0.0015], ["Si", 0.3322, 0.1651, 0.9988], ["Si", 0.5, 0.5048, 0.0004], ["Si", 0.6723, 0.8407, 0.9971], ["Si", 0.5039, 0.0034, 0.0076], ["Si", 0.6639, 0.3393, 0.9979], ["Si", 0.8375, 0.6749, 0.9971], ["Si", 0.8344, 0.1674, 0.9979], ["C", 0.1657, 0.6673, 0.0139], ["C", 0.3351, 0.0018, 0.0139], ["C", 0.1673, 0.1672, 0.0131], ["C", 0.333, 0.5008, 0.0145], ["C", 0.501, 0.8338, 0.0128], ["C", 0.4978, 0.3346, 0.0128], ["C", 0.6692, 0.672, 0.0121], ["C", 0.8347, 0.003, 0.0131], ["C", 0.6693, 0.1725, 0.0131], ["C", 0.8326, 0.5039, 0.0123], ["C", 0.0055, 0.8377, 0.0123], ["C", 0.9998, 0.3338, 0.0133], ["Si", 0.1655, 0.6662, 0.0539], ["Si", 0.3328, 0.0005, 0.0545], ["Si", 0.1666, 0.1669, 0.0533], ["Si", 0.3329, 0.4995, 0.0541], ["Si", 0.5008, 0.8328, 0.0541], ["Si", 0.4998, 0.3339, 0.0531], ["Si", 0.668, 0.6681, 0.0527], ["Si", 0.834, 0.0006, 0.0531], ["Si", 0.6681, 0.1687, 0.054], ["Si", 0.8327, 0.5011, 0.0528], ["Si", 0.0004, 0.8336, 0.0529], ["Si", 0.9999, 0.3328, 0.0534], ["C", 0.1667, 0.5, 0.067], ["C", 0.3333, 0.8333, 0.067], ["C", 0.1667, 1.0, 0.067], ["C", 0.3333, 0.3333, 0.067], ["C", 0.5, 0.6667, 0.067], ["C", 0.5, 0.1667, 0.067], ["C", 0.6667, 0.5, 0.067], ["C", 0.8333, 0.8333, 0.067], ["C", 0.6667, 1.0, 0.067], ["C", 0.8333, 0.3333, 0.067], ["C", 0.0, 0.6667, 0.067], ["C", 0.0, 0.1667, 0.067], ["Si", 0.1667, 0.5, 0.1074], ["Si", 0.3333, 0.8333, 0.1074], ["Si", 0.1667, 1.0, 0.1074], ["Si", 0.3333, 0.3333, 0.1074], ["Si", 0.5, 0.6667, 0.1074], ["Si", 0.5, 0.1667, 0.1074], ["Si", 0.6667, 0.5, 0.1074], ["Si", 0.8333, 0.8333, 0.1074], ["Si", 0.6667, 1.0, 0.1074], ["Si", 0.8333, 0.3333, 0.1074], ["Si", 0.0, 0.6667, 0.1074], ["Si", 0.0, 0.1667, 0.1074], ["C", 0.1667, 0.6667, 0.1208], ["C", 0.3333, 0.0, 0.1208], ["C", 0.1667, 0.1667, 0.1208], ["C", 0.3333, 0.5, 0.1208], ["C", 0.5, 0.8333, 0.1208], ["C", 0.5, 0.3333, 0.1208], ["C", 0.6667, 0.6667, 0.1208], ["C", 0.8333, 0.0, 0.1208], ["C", 0.6667, 0.1667, 0.1208], ["C", 0.8333, 0.5, 0.1208], ["C", 0.0, 0.8333, 0.1208], ["C", 0.0, 0.3333, 0.1208], ["Si", 0.1667, 0.6667, 0.1611], ["Si", 0.3333, 0.0, 0.1611], ["Si", 0.1667, 0.1667, 0.1611], ["Si", 0.3333, 0.5, 0.1611], ["Si", 0.5, 0.8333, 0.1611], ["Si", 0.5, 0.3333, 0.1611], ["Si", 0.6667, 0.6667, 0.1611], ["Si", 0.8333, 0.0, 0.1611], ["Si", 0.6667, 0.1667, 0.1611], ["Si", 0.8333, 0.5, 0.1611], ["Si", 0.0, 0.8333, 0.1611], ["Si", 0.0, 0.3333, 0.1611], ["C", 1.0, 0.5, 0.1744], ["C", 0.1667, 0.8333, 0.1744], ["C", 0.0, 0.0, 0.1744], ["C", 0.1667, 0.3333, 0.1744], ["C", 0.3333, 0.6667, 0.1744], ["C", 0.3333, 0.1667, 0.1744], ["C", 0.5, 0.5, 0.1744], ["C", 0.6667, 0.8333, 0.1744], ["C", 0.5, 1.0, 0.1744], ["C", 0.6667, 0.3333, 0.1744], ["C", 0.8333, 0.6667, 0.1744], ["C", 0.8333, 0.1667, 0.1744], ["Si", 1.0, 0.5, 0.2148], ["Si", 0.1667, 0.8333, 0.2148], ["Si", 0.0, 0.0, 0.2148], ["Si", 0.1667, 0.3333, 0.2148], ["Si", 0.3333, 0.6667, 0.2148], ["Si", 0.3333, 0.1667, 0.2148], ["Si", 0.5, 0.5, 0.2148], ["Si", 0.6667, 0.8333, 0.2148], ["Si", 0.5, 1.0, 0.2148], ["Si", 0.6667, 0.3333, 0.2148], ["Si", 0.8333, 0.6667, 0.2148], ["Si", 0.8333, 0.1667, 0.2148], ["C", 0.1667, 0.6667, 0.2282], ["C", 0.3333, 0.0, 0.2282], ["C", 0.1667, 0.1667, 0.2282], ["C", 0.3333, 0.5, 0.2282], ["C", 0.5, 0.8333, 0.2282], ["C", 0.5, 0.3333, 0.2282], ["C", 0.6667, 0.6667, 0.2282], ["C", 0.8333, 0.0, 0.2282], ["C", 0.6667, 0.1667, 0.2282], ["C", 0.8333, 0.5, 0.2282], ["C", 0.0, 0.8333, 0.2282], ["C", 0.0, 0.3333, 0.2282], ["H", 0.1667, 0.6667, 0.251], ["H", 0.3333, 0.0, 0.251], ["H", 0.1667, 0.1667, 0.251], ["H", 0.3333, 0.5, 0.251], ["H", 0.5, 0.8333, 0.251], ["H", 0.5, 0.3333, 0.251], ["H", 0.6667, 0.6667, 0.251], ["H", 0.8333, 0.0, 0.251], ["H", 0.6667, 0.1667, 0.251], ["H", 0.8333, 0.5, 0.251], ["H", 0.0, 0.8333, 0.251], ["H", 0.0, 0.3333, 0.251], ["O", 0.1324, 0.9875, 0.92], ["O", 0.0153, 0.0346, 0.6203], ["O", 0.0009, 0.4987, 0.9654], ["O", 0.6768, 0.8616, 0.9634], ["Ga", 0.0478, 0.6224, 0.7427], ["Ga", 0.157, 0.6544, 0.9465], ["Ga", 0.326, 0.7279, 0.8928], ["Ga", 0.675, 0.676, 0.6372], ["O", 0.3737, 0.9005, 0.911], ["N", 0.6753, 0.1973, 0.6694], ["N", 0.1814, 0.758, 0.7706], ["Ga", 0.5299, 0.836, 0.7709], ["Ga", 0.3318, 0.829, 0.6405], ["N", 0.4794, 0.8647, 0.6673], ["O", 0.7347, 0.4536, 0.8149], ["Ga", 0.6804, 0.5137, 0.849], ["Ga", 0.3161, 0.3323, 0.8296], ["Ga", 0.3837, 0.2713, 0.8878], ["O", 0.0317, 0.6985, 0.9231], ["N", 0.0619, 0.5575, 0.8206], ["O", 0.2065, 0.8367, 0.965], ["O", 0.6036, 0.4009, 0.7078], ["O", 0.4834, 0.1296, 0.7238], ["Ga", 0.8713, 0.9003, 0.683], ["O", 0.318, 0.6479, 0.9671], ["Ga", 0.1662, 0.0547, 0.6475], ["O", 0.8808, 0.2487, 0.7981], ["O", 0.8156, 0.8712, 0.9133], ["N", 0.1419, 0.6387, 0.8742], ["O", 0.8396, 0.5243, 0.6627], ["Ga", 0.1309, 0.4848, 0.8519], ["O", 0.4632, 0.1688, 0.9067], ["O", 0.1856, 0.4635, 0.7736], ["O", 0.7223, 0.9147, 0.7746], ["N", 0.8648, 0.0038, 0.8537], ["O", 0.5898, 0.3156, 0.7654], ["Ga", 0.1292, 0.1145, 0.7725], ["N", 0.1686, 0.3516, 0.6204], ["N", 0.501, 0.5064, 0.6228], ["Ga", 0.9974, 0.6873, 0.6416], ["O", 0.4965, 0.9933, 0.619], ["O", 0.694, 0.6292, 0.7639], ["Ga", 0.1613, 0.0403, 0.8364], ["O", 0.2451, 0.5782, 0.9194], ["N", 0.0298, 0.8823, 0.6685], ["O", 0.4396, 0.7049, 0.735], ["O", 0.0116, 0.2913, 0.8565], ["Ga", 0.8134, 0.0199, 0.9391], ["O", 0.4869, 0.5002, 0.9655], ["N", 0.0172, 0.8357, 0.8312], ["N", 0.2172, 0.1819, 0.8643], ["N", 0.8236, 0.1758, 0.6232], ["Ga", 0.3006, 0.9996, 0.9339], ["O", 0.1775, 0.3339, 0.9651], ["Ga", 0.0343, 0.153, 0.8795], ["O", 0.1359, 0.6805, 0.6701], ["Ga", 0.6311, 0.1746, 0.7519], ["O", 0.9165, 0.4578, 0.764], ["N", 0.6594, 0.3421, 0.9617], ["N", 0.4972, 0.0019, 0.7741], ["O", 0.8391, 0.8929, 0.7224], ["O", 0.3203, 0.1617, 0.6169], ["Ga", 0.1628, 0.1697, 0.9397], ["O", 0.9969, 0.0088, 0.9639], ["Ga", 0.4376, 0.7269, 0.6937], ["O", 0.9693, 0.3384, 0.6716], ["Ga", 0.649, 0.0201, 0.6478], ["Ga", 0.218, 0.6299, 0.794], ["Ga", 0.8288, 0.0284, 0.7453], ["O", 0.0055, 0.9043, 0.7709], ["Ga", 0.84, 0.834, 0.8363], ["O", 0.6482, 0.3365, 0.6189], ["O", 0.3343, 0.6727, 0.6183], ["O", 0.9747, 0.5056, 0.6198], ["Ga", 0.9568, 0.5485, 0.898], ["Ga", 0.5343, 0.0574, 0.89], ["N", 0.3119, 0.5223, 0.6776], ["Ga", 0.9507, 0.1654, 0.8246], ["Ga", 0.4612, 0.0191, 0.8144], ["N", 0.3274, 0.1501, 0.9623], ["N", 0.3522, 0.3474, 0.921], ["O", 0.714, 0.7004, 0.676], ["Ga", 0.9791, 0.3198, 0.7602], ["O", 0.8501, 0.6994, 0.9631], ["O", 0.6687, 0.8313, 0.6202], ["N", 0.1241, 0.1656, 0.8106], ["Ga", 0.71, 0.903, 0.8835], ["Ga", 0.4752, 0.3196, 0.6352], ["O", 0.0091, 0.1622, 0.9171], ["N", 0.663, 0.6727, 0.8356], ["Ga", 0.9546, 0.8297, 0.9341], ["Ga", 0.4865, 0.6692, 0.8375], ["Ga", 0.1028, 0.8409, 0.7945], ["O", 0.281, 0.1146, 0.7539], ["O", 0.6828, 0.0326, 0.9043], ["Ga", 0.3257, 0.5109, 0.6365], ["O", 0.4306, 0.4111, 0.7978], ["Ga", 0.8564, 0.7635, 0.7473], ["Ga", 0.8135, 0.3236, 0.9457], ["O", 0.2789, 0.9968, 0.8125], ["O", 0.5276, 0.0489, 0.8498], ["Ga", 0.8116, 0.3488, 0.6431], ["N", 0.7988, 0.1866, 0.7346], ["Ga", 0.8124, 0.1922, 0.6942], ["N", 0.9319, 0.6773, 0.7203], ["N", 0.174, 0.8382, 0.6225], ["Ga", 0.6173, 0.4765, 0.7875], ["O", 0.332, 0.3699, 0.7263], ["O", 0.8567, 0.5798, 0.8676], ["O", 0.1131, 0.1808, 0.6702], ["Ga", 0.0361, 0.6843, 0.8475], ["Ga", 0.7666, 0.5624, 0.6952], ["Ga", 0.124, 0.5113, 0.683], ["O", 0.1228, 0.5111, 0.7231], ["Ga", 0.3264, 0.4897, 0.9426], ["Ga", 0.8844, 0.4283, 0.8034], ["O", 0.496, 0.3724, 0.8564], ["Ga", 0.4485, 0.2887, 0.7388], ["O", 0.025, 0.1748, 0.7508], ["O", 0.853, 0.3668, 0.9087], ["Ga", 0.2914, 0.5102, 0.7403], ["Ga", 0.099, 0.8071, 0.6961], ["Ga", 0.2888, 0.3264, 0.6863], ["N", 0.3808, 0.2274, 0.6696], ["Ga", 0.534, 0.218, 0.6879], ["Ga", 0.0051, 0.2125, 0.6413], ["O", 0.2556, 0.8507, 0.7168], ["O", 0.8344, 0.6805, 0.6186], ["O", 0.5009, 0.7691, 0.8726], ["O", 0.4201, 0.7333, 0.804], ["O", 0.8078, 0.0302, 0.6745], ["N", 0.8252, 0.1707, 0.9623], ["Ga", 0.3233, 0.9587, 0.7491], ["O", 0.3082, 0.4993, 0.8423], ["Ga", 0.4899, 0.3296, 0.9462]]}, "structure_after_r2scan": {"lattice_angstrom": [[9.228, 5.328, 0.0], [-9.228, 5.328, 0.0], [0.0, 0.0, 46.897]], "sites_fractional": [["Si", 0.9961, 0.4983, 0.5849], ["Si", 0.1689, 0.8351, 0.586], ["Si", 0.0002, 0.0033, 0.5849], ["Si", 0.1648, 0.3348, 0.5848], ["Si", 0.3318, 0.6666, 0.5833], ["Si", 0.3264, 0.1623, 0.5823], ["Si", 0.4992, 0.5, 0.5843], ["Si", 0.6667, 0.8334, 0.5851], ["Si", 0.4995, 0.9993, 0.5844], ["Si", 0.6631, 0.332, 0.5836], ["Si", 0.8344, 0.6681, 0.5835], ["Si", 0.8312, 0.1664, 0.5862], ["C", 0.1642, 0.6662, 0.5716], ["C", 0.3331, 0.9986, 0.5708], ["C", 0.1637, 0.1672, 0.5701], ["C", 0.3337, 0.5008, 0.571], ["C", 0.5002, 0.8331, 0.5711], ["C", 0.4966, 0.3322, 0.571], ["C", 0.6662, 0.6666, 0.5713], ["C", 0.8319, 0.0, 0.5719], ["C", 0.6655, 0.1664, 0.5715], ["C", 0.8306, 0.4994, 0.5709], ["C", 0.0018, 0.8356, 0.5718], ["C", 0.9968, 0.3327, 0.5714], ["Si", 0.1659, 0.6664, 0.531], ["Si", 0.333, 0.999, 0.5306], ["Si", 0.1656, 0.1666, 0.5304], ["Si", 0.3333, 0.4999, 0.5307], ["Si", 0.5004, 0.8334, 0.5308], ["Si", 0.4994, 0.3333, 0.5305], ["Si", 0.6664, 0.6667, 0.5307], ["Si", 0.8332, 0.0003, 0.5312], ["Si", 0.6668, 0.1665, 0.531], ["Si", 0.8329, 0.4996, 0.5306], ["Si", 0.0009, 0.8341, 0.5311], ["Si", 0.999, 0.3329, 0.5311], ["C", 0.1667, 0.5, 0.5174], ["C", 0.3333, 0.8333, 0.5174], ["C", 0.1667, 1.0, 0.5174], ["C", 0.3333, 0.3333, 0.5174], ["C", 0.5, 0.6667, 0.5174], ["C", 0.5, 0.1667, 0.5174], ["C", 0.6667, 0.5, 0.5174], ["C", 0.8333, 0.8333, 0.5174], ["C", 0.6667, 1.0, 0.5174], ["C", 0.8333, 0.3333, 0.5174], ["C", 0.0, 0.6667, 0.5174], ["C", 0.0, 0.1667, 0.5174], ["Si", 0.1667, 0.5, 0.477], ["Si", 0.3333, 0.8333, 0.477], ["Si", 0.1667, 1.0, 0.477], ["Si", 0.3333, 0.3333, 0.477], ["Si", 0.5, 0.6667, 0.477], ["Si", 0.5, 0.1667, 0.477], ["Si", 0.6667, 0.5, 0.477], ["Si", 0.8333, 0.8333, 0.477], ["Si", 0.6667, 1.0, 0.477], ["Si", 0.8333, 0.3333, 0.477], ["Si", 0.0, 0.6667, 0.477], ["Si", 0.0, 0.1667, 0.477], ["C", 0.1667, 0.6667, 0.4635], ["C", 0.3333, 0.0, 0.4635], ["C", 0.1667, 0.1667, 0.4635], ["C", 0.3333, 0.5, 0.4635], ["C", 0.5, 0.8333, 0.4635], ["C", 0.5, 0.3333, 0.4635], ["C", 0.6667, 0.6667, 0.4635], ["C", 0.8333, 0.0, 0.4635], ["C", 0.6667, 0.1667, 0.4635], ["C", 0.8333, 0.5, 0.4635], ["C", 0.0, 0.8333, 0.4635], ["C", 0.0, 0.3333, 0.4635], ["Si", 0.1667, 0.6667, 0.4233], ["Si", 0.3333, 0.0, 0.4233], ["Si", 0.1667, 0.1667, 0.4233], ["Si", 0.3333, 0.5, 0.4233], ["Si", 0.5, 0.8333, 0.4233], ["Si", 0.5, 0.3333, 0.4233], ["Si", 0.6667, 0.6667, 0.4233], ["Si", 0.8333, 0.0, 0.4233], ["Si", 0.6667, 0.1667, 0.4233], ["Si", 0.8333, 0.5, 0.4233], ["Si", 0.0, 0.8333, 0.4233], ["Si", 0.0, 0.3333, 0.4233], ["C", 1.0, 0.5, 0.41], ["C", 0.1667, 0.8333, 0.41], ["C", 0.0, 0.0, 0.41], ["C", 0.1667, 0.3333, 0.41], ["C", 0.3333, 0.6667, 0.41], ["C", 0.3333, 0.1667, 0.41], ["C", 0.5, 0.5, 0.41], ["C", 0.6667, 0.8333, 0.41], ["C", 0.5, 1.0, 0.41], ["C", 0.6667, 0.3333, 0.41], ["C", 0.8333, 0.6667, 0.41], ["C", 0.8333, 0.1667, 0.41], ["Si", 1.0, 0.5, 0.3696], ["Si", 0.1667, 0.8333, 0.3696], ["Si", 0.0, 0.0, 0.3696], ["Si", 0.1667, 0.3333, 0.3696], ["Si", 0.3333, 0.6667, 0.3696], ["Si", 0.3333, 0.1667, 0.3696], ["Si", 0.5, 0.5, 0.3696], ["Si", 0.6667, 0.8333, 0.3696], ["Si", 0.5, 1.0, 0.3696], ["Si", 0.6667, 0.3333, 0.3696], ["Si", 0.8333, 0.6667, 0.3696], ["Si", 0.8333, 0.1667, 0.3696], ["C", 0.1667, 0.6667, 0.3561], ["C", 0.3333, 0.0, 0.3561], ["C", 0.1667, 0.1667, 0.3561], ["C", 0.3333, 0.5, 0.3561], ["C", 0.5, 0.8333, 0.3561], ["C", 0.5, 0.3333, 0.3561], ["C", 0.6667, 0.6667, 0.3561], ["C", 0.8333, 0.0, 0.3561], ["C", 0.6667, 0.1667, 0.3561], ["C", 0.8333, 0.5, 0.3561], ["C", 0.0, 0.8333, 0.3561], ["C", 0.0, 0.3333, 0.3561], ["H", 0.1667, 0.6667, 0.3333], ["H", 0.3333, 0.0, 0.3333], ["H", 0.1667, 0.1667, 0.3333], ["H", 0.3333, 0.5, 0.3333], ["H", 0.5, 0.8333, 0.3333], ["H", 0.5, 0.3333, 0.3333], ["H", 0.6667, 0.6667, 0.3333], ["H", 0.8333, 0.0, 0.3333], ["H", 0.6667, 0.1667, 0.3333], ["H", 0.8333, 0.5, 0.3333], ["H", 0.0, 0.8333, 0.3333], ["H", 0.0, 0.3333, 0.3333], ["Si", 0.9985, 0.4965, 0.0005], ["Si", 0.1734, 0.8319, 0.9998], ["Si", 0.9995, 0.0001, 0.9994], ["Si", 0.1676, 0.3314, 0.0002], ["Si", 0.3312, 0.6613, 0.0015], ["Si", 0.3317, 0.1616, 0.9991], ["Si", 0.5002, 0.5016, 0.0005], ["Si", 0.6716, 0.8373, 0.9975], ["Si", 0.5037, 0.001, 0.0072], ["Si", 0.6643, 0.3361, 0.9982], ["Si", 0.8381, 0.6716, 0.9973], ["Si", 0.834, 0.1639, 0.9982], ["C", 0.1658, 0.6644, 0.0138], ["C", 0.3353, 0.999, 0.014], ["C", 0.1671, 0.1646, 0.0131], ["C", 0.3336, 0.4982, 0.0144], ["C", 0.5009, 0.8316, 0.0128], ["C", 0.4978, 0.3319, 0.0128], ["C", 0.6692, 0.6688, 0.012], ["C", 0.8344, 0.9999, 0.0133], ["C", 0.6693, 0.1698, 0.0131], ["C", 0.8332, 0.5012, 0.0123], ["C", 0.006, 0.8354, 0.0122], ["C", 0.0002, 0.3312, 0.0132], ["Si", 0.1655, 0.6657, 0.0538], ["Si", 0.333, 0.0, 0.0545], ["Si", 0.1667, 0.1665, 0.0533], ["Si", 0.3329, 0.499, 0.054], ["Si", 0.5005, 0.8326, 0.0541], ["Si", 0.4996, 0.3333, 0.0532], ["Si", 0.668, 0.6674, 0.0527], ["Si", 0.8339, 0.0, 0.0532], ["Si", 0.6678, 0.168, 0.054], ["Si", 0.8328, 0.5006, 0.0528], ["Si", 0.0007, 0.8332, 0.0529], ["Si", 0.0, 0.3324, 0.0533], ["C", 0.1667, 0.5, 0.067], ["C", 0.3333, 0.8333, 0.067], ["C", 0.1667, 1.0, 0.067], ["C", 0.3333, 0.3333, 0.067], ["C", 0.5, 0.6667, 0.067], ["C", 0.5, 0.1667, 0.067], ["C", 0.6667, 0.5, 0.067], ["C", 0.8333, 0.8333, 0.067], ["C", 0.6667, 1.0, 0.067], ["C", 0.8333, 0.3333, 0.067], ["C", 0.0, 0.6667, 0.067], ["C", 0.0, 0.1667, 0.067], ["Si", 0.1667, 0.5, 0.1074], ["Si", 0.3333, 0.8333, 0.1074], ["Si", 0.1667, 1.0, 0.1074], ["Si", 0.3333, 0.3333, 0.1074], ["Si", 0.5, 0.6667, 0.1074], ["Si", 0.5, 0.1667, 0.1074], ["Si", 0.6667, 0.5, 0.1074], ["Si", 0.8333, 0.8333, 0.1074], ["Si", 0.6667, 1.0, 0.1074], ["Si", 0.8333, 0.3333, 0.1074], ["Si", 0.0, 0.6667, 0.1074], ["Si", 0.0, 0.1667, 0.1074], ["C", 0.1667, 0.6667, 0.1208], ["C", 0.3333, 0.0, 0.1208], ["C", 0.1667, 0.1667, 0.1208], ["C", 0.3333, 0.5, 0.1208], ["C", 0.5, 0.8333, 0.1208], ["C", 0.5, 0.3333, 0.1208], ["C", 0.6667, 0.6667, 0.1208], ["C", 0.8333, 0.0, 0.1208], ["C", 0.6667, 0.1667, 0.1208], ["C", 0.8333, 0.5, 0.1208], ["C", 0.0, 0.8333, 0.1208], ["C", 0.0, 0.3333, 0.1208], ["Si", 0.1667, 0.6667, 0.1611], ["Si", 0.3333, 0.0, 0.1611], ["Si", 0.1667, 0.1667, 0.1611], ["Si", 0.3333, 0.5, 0.1611], ["Si", 0.5, 0.8333, 0.1611], ["Si", 0.5, 0.3333, 0.1611], ["Si", 0.6667, 0.6667, 0.1611], ["Si", 0.8333, 0.0, 0.1611], ["Si", 0.6667, 0.1667, 0.1611], ["Si", 0.8333, 0.5, 0.1611], ["Si", 0.0, 0.8333, 0.1611], ["Si", 0.0, 0.3333, 0.1611], ["C", 1.0, 0.5, 0.1744], ["C", 0.1667, 0.8333, 0.1744], ["C", 0.0, 0.0, 0.1744], ["C", 0.1667, 0.3333, 0.1744], ["C", 0.3333, 0.6667, 0.1744], ["C", 0.3333, 0.1667, 0.1744], ["C", 0.5, 0.5, 0.1744], ["C", 0.6667, 0.8333, 0.1744], ["C", 0.5, 1.0, 0.1744], ["C", 0.6667, 0.3333, 0.1744], ["C", 0.8333, 0.6667, 0.1744], ["C", 0.8333, 0.1667, 0.1744], ["Si", 1.0, 0.5, 0.2148], ["Si", 0.1667, 0.8333, 0.2148], ["Si", 0.0, 0.0, 0.2148], ["Si", 0.1667, 0.3333, 0.2148], ["Si", 0.3333, 0.6667, 0.2148], ["Si", 0.3333, 0.1667, 0.2148], ["Si", 0.5, 0.5, 0.2148], ["Si", 0.6667, 0.8333, 0.2148], ["Si", 0.5, 1.0, 0.2148], ["Si", 0.6667, 0.3333, 0.2148], ["Si", 0.8333, 0.6667, 0.2148], ["Si", 0.8333, 0.1667, 0.2148], ["C", 0.1667, 0.6667, 0.2282], ["C", 0.3333, 0.0, 0.2282], ["C", 0.1667, 0.1667, 0.2282], ["C", 0.3333, 0.5, 0.2282], ["C", 0.5, 0.8333, 0.2282], ["C", 0.5, 0.3333, 0.2282], ["C", 0.6667, 0.6667, 0.2282], ["C", 0.8333, 0.0, 0.2282], ["C", 0.6667, 0.1667, 0.2282], ["C", 0.8333, 0.5, 0.2282], ["C", 0.0, 0.8333, 0.2282], ["C", 0.0, 0.3333, 0.2282], ["H", 0.1667, 0.6667, 0.251], ["H", 0.3333, 0.0, 0.251], ["H", 0.1667, 0.1667, 0.251], ["H", 0.3333, 0.5, 0.251], ["H", 0.5, 0.8333, 0.251], ["H", 0.5, 0.3333, 0.251], ["H", 0.6667, 0.6667, 0.251], ["H", 0.8333, 0.0, 0.251], ["H", 0.6667, 0.1667, 0.251], ["H", 0.8333, 0.5, 0.251], ["H", 0.0, 0.8333, 0.251], ["H", 0.0, 0.3333, 0.251], ["O", 0.1317, 0.9764, 0.9205], ["O", 0.0112, 0.0206, 0.6199], ["O", 0.0007, 0.4939, 0.9652], ["O", 0.6762, 0.8561, 0.9636], ["Ga", 0.0473, 0.6001, 0.7431], ["Ga", 0.1596, 0.6477, 0.9466], ["Ga", 0.3263, 0.7124, 0.8925], ["Ga", 0.6744, 0.6682, 0.6373], ["O", 0.3696, 0.8847, 0.9101], ["N", 0.6835, 0.1851, 0.6699], ["N", 0.1816, 0.7364, 0.7707], ["Ga", 0.5309, 0.8137, 0.7711], ["Ga", 0.3346, 0.8216, 0.6409], ["N", 0.4822, 0.8541, 0.6677], ["O", 0.736, 0.428, 0.8158], ["Ga", 0.681, 0.491, 0.8494], ["Ga", 0.3171, 0.3112, 0.8299], ["Ga", 0.3824, 0.2553, 0.8884], ["O", 0.0333, 0.6884, 0.9227], ["N", 0.0642, 0.5349, 0.8205], ["O", 0.209, 0.8316, 0.9648], ["O", 0.6172, 0.3868, 0.711], ["O", 0.4871, 0.1123, 0.7236], ["Ga", 0.8719, 0.8823, 0.6834], ["O", 0.3181, 0.6425, 0.9671], ["Ga", 0.1581, 0.0218, 0.6445], ["O", 0.8837, 0.2262, 0.7984], ["O", 0.816, 0.8595, 0.9137], ["N", 0.1415, 0.6187, 0.874], ["O", 0.8418, 0.5098, 0.6634], ["Ga", 0.1319, 0.4638, 0.8521], ["O", 0.4607, 0.1518, 0.907], ["O", 0.1879, 0.4424, 0.7732], ["O", 0.7234, 0.8929, 0.7748], ["N", 0.8652, 0.9815, 0.8539], ["O", 0.5876, 0.2885, 0.7669], ["Ga", 0.1327, 0.0944, 0.7727], ["N", 0.1678, 0.3449, 0.6207], ["N", 0.5017, 0.4996, 0.6229], ["Ga", 0.9961, 0.6756, 0.642], ["O", 0.4972, 0.987, 0.6195], ["O", 0.7037, 0.6085, 0.7659], ["Ga", 0.1629, 0.0191, 0.8368], ["O", 0.2444, 0.5661, 0.9195], ["N", 0.0275, 0.861, 0.6691], ["O", 0.4418, 0.6862, 0.7352], ["O", 0.0128, 0.2702, 0.8564], ["Ga", 0.8197, 0.0122, 0.9406], ["O", 0.486, 0.493, 0.9655], ["N", 0.0192, 0.8155, 0.831], ["N", 0.2178, 0.1613, 0.8645], ["N", 0.8273, 0.1675, 0.6234], ["Ga", 0.3012, 0.9901, 0.9341], ["O", 0.1788, 0.3278, 0.9651], ["Ga", 0.0349, 0.1324, 0.8798], ["O", 0.1394, 0.6659, 0.6696], ["Ga", 0.6325, 0.1528, 0.7516], ["O", 0.9192, 0.4359, 0.7645], ["N", 0.6587, 0.3355, 0.9619], ["N", 0.4978, 0.9787, 0.7737], ["O", 0.84, 0.8724, 0.7228], ["O", 0.3211, 0.1584, 0.6174], ["Ga", 0.1631, 0.1608, 0.9405], ["O", 0.9954, 0.0061, 0.9641], ["Ga", 0.4376, 0.7127, 0.6938], ["O", 0.9763, 0.3229, 0.6721], ["Ga", 0.652, 0.0087, 0.6476], ["Ga", 0.2195, 0.608, 0.7938], ["Ga", 0.8304, 0.0078, 0.7457], ["O", 0.0073, 0.8852, 0.7712], ["Ga", 0.8403, 0.8104, 0.8368], ["O", 0.6509, 0.3288, 0.6192], ["O", 0.3325, 0.665, 0.6188], ["O", 0.9768, 0.5001, 0.6199], ["Ga", 0.96, 0.5357, 0.8982], ["Ga", 0.5305, 0.0411, 0.8894], ["N", 0.3161, 0.5098, 0.6779], ["Ga", 0.9535, 0.1434, 0.8248], ["Ga", 0.464, 0.0034, 0.8134], ["N", 0.326, 0.1429, 0.9624], ["N", 0.353, 0.3379, 0.9209], ["O", 0.7131, 0.6844, 0.6762], ["Ga", 0.9809, 0.2975, 0.7604], ["O", 0.8532, 0.694, 0.9632], ["O", 0.669, 0.8254, 0.6205], ["N", 0.1269, 0.1444, 0.8109], ["Ga", 0.7106, 0.8902, 0.8839], ["Ga", 0.4796, 0.3134, 0.6356], ["O", 0.0103, 0.1518, 0.917], ["N", 0.6629, 0.649, 0.8358], ["Ga", 0.9543, 0.8171, 0.9336], ["Ga", 0.4878, 0.6475, 0.8379], ["Ga", 0.1055, 0.8223, 0.7944], ["O", 0.2828, 0.0926, 0.7539], ["O", 0.6809, 0.0206, 0.9033], ["Ga", 0.3268, 0.5018, 0.6365], ["O", 0.4318, 0.3862, 0.7981], ["Ga", 0.859, 0.744, 0.7478], ["Ga", 0.8117, 0.3159, 0.9459], ["O", 0.2807, 0.9775, 0.8124], ["O", 0.5267, 0.0319, 0.8491], ["Ga", 0.8151, 0.3362, 0.643], ["N", 0.8012, 0.1652, 0.7348], ["Ga", 0.8193, 0.1762, 0.6942], ["N", 0.936, 0.6599, 0.7207], ["N", 0.1753, 0.8392, 0.6235], ["Ga", 0.6193, 0.4521, 0.7883], ["O", 0.3344, 0.35, 0.7262], ["O", 0.859, 0.5648, 0.8675], ["O", 0.1229, 0.1631, 0.6687], ["Ga", 0.0362, 0.6619, 0.8468], ["Ga", 0.7693, 0.5483, 0.6956], ["Ga", 0.1284, 0.4973, 0.6828], ["O", 0.1257, 0.4943, 0.723], ["Ga", 0.3272, 0.4813, 0.9427], ["Ga", 0.8857, 0.4042, 0.8038], ["O", 0.4963, 0.3512, 0.8569], ["Ga", 0.4507, 0.2678, 0.7393], ["O", 0.0268, 0.153, 0.7513], ["O", 0.8473, 0.3548, 0.9087], ["Ga", 0.2931, 0.4902, 0.7398], ["Ga", 0.1016, 0.788, 0.6963], ["Ga", 0.2936, 0.31, 0.6857], ["N", 0.4015, 0.2291, 0.6705], ["Ga", 0.5469, 0.2113, 0.6886], ["Ga", 0.0091, 0.198, 0.6413], ["O", 0.2604, 0.8312, 0.7166], ["O", 0.8348, 0.6739, 0.619], ["O", 0.5014, 0.7502, 0.8725], ["O", 0.421, 0.7093, 0.8039], ["O", 0.8146, 0.0157, 0.6743], ["N", 0.8247, 0.164, 0.9623], ["Ga", 0.3265, 0.9376, 0.7488], ["O", 0.3093, 0.478, 0.8427], ["Ga", 0.4893, 0.3231, 0.9469]]}, "definitions": "The barrier for holes is the channel's valence edge less the insulator's, and that for electrons is the insulator's conduction edge less the channel's. By our own rule, the glass's valence edge passes over one filled level for every 20 anions, which in oxides usually puts it 0.2 to 0.7 eV under the highest, and with nitrogen can put it further. Its conduction edge passes over up to as many empty levels that are spread over fewer than ten atoms.", "run_times": ["r²SCAN and HSE06 on the channel's crystal (8 atoms): 8 s on 16 vCPUs (Intel Xeon).", "melt, quench and vibrations of the glass with PET-MAD, 6 runs (129 atoms): 2,944 to 3,300 s each on 4 vCPUs (AMD EPYC).", "r²SCAN relaxation of the glass in the DFT code, 6 runs (129 atoms): 248 to 1,184 s each on 16 vCPUs (Intel Xeon).", "levels of the glass in the DFT code, once with HSE06 and twice with dielectric-dependent PBE0, 6 runs (129 atoms): 490 to 1,210 s each on 16 vCPUs (AMD EPYC, Intel Xeon).", "melt and quench of the insulator on the channel with PET-MAD, 10 runs (303 atoms): 1,044 to 2,147 s each on 16 vCPUs (AMD EPYC).", "r²SCAN relaxation of the stack in the DFT code, 10 runs (399 atoms): 216 to 595 s each on 16 vCPUs (Intel Xeon)."]}